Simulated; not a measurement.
{"formula": "Sr8Ag2Ga", "space_group": "Cm", "property": "electric field gradients and quadrupole couplings", "method": {"name": "r²SCAN", "program": "dft", "known_error": "These runs use the DFT code's usual PAW data, as the ground state did."}, "notes": ["The gradients are for atoms at rest. Vzz is the tensor's principal value of largest size. A coupling is the size of eQVzz/h, for the isotope's tabulated quadrupole moment Q (Stone, IAEA, INDC(NDS)-0833, 2021). A site's number counts its element's sites in the structure's order.", "The gradients are those of the magnetic state, whose order, uneven filling of the orbitals or slight distortion can give a site a gradient or an asymmetry that the structure's symmetry forbids. Where it makes a site's atoms differ, the largest is given. An NQR line leaves out the hyperfine field of that order, which would split it.", "The remaining notes are on the crystal's structure and ground state.", "r²SCAN can give a metal moments that are too large, or that the real one lacks, and can choose the wrong order."], "caution": "Some of these results are doubtful; see the notes after them.", "values": {"sites": {"Sr1": {"Vzz_1e21_V_per_m2": -1.29, "asymmetry": 0.45, "isotope": "87Sr", "quadrupole_coupling_size_MHz": 9.51, "highest_NQR_line_MHz": 1.56}, "Sr2": {"Vzz_1e21_V_per_m2": -4.61, "asymmetry": 0.64, "isotope": "87Sr", "quadrupole_coupling_size_MHz": 34.0, "highest_NQR_line_MHz": 5.47}, "Sr3": {"Vzz_1e21_V_per_m2": -5.61, "asymmetry": 0.16, "isotope": "87Sr", "quadrupole_coupling_size_MHz": 41.4, "highest_NQR_line_MHz": 6.89}, "Sr4": {"Vzz_1e21_V_per_m2": 3.17, "asymmetry": 0.79, "isotope": "87Sr", "quadrupole_coupling_size_MHz": 23.3, "highest_NQR_line_MHz": 3.68}, "Sr5": {"Vzz_1e21_V_per_m2": 4.99, "asymmetry": 0.95, "isotope": "87Sr", "quadrupole_coupling_size_MHz": 36.8, "highest_NQR_line_MHz": 5.66}, "Ag": {"Vzz_1e21_V_per_m2": -6.78, "asymmetry": 0.76}, "Ga": {"Vzz_1e21_V_per_m2": 5.87, "asymmetry": 0.08, "Vzz_axis": "at 48° to its shortest bond (to Sr)", "isotope": "69Ga", "quadrupole_coupling_size_MHz": 24.3, "highest_NQR_line_MHz": 12.1}}}, "structure": {"cell": {"a": 9.671, "b": 14.355, "c": 7.168, "beta": 108.81}, "sites": [["Sr", "2a", 0, 0, 0], ["Sr", "2a", 0.2916, 0, 0.6256], ["Sr", "4b", 0.1379, 0.2959, 0.7978], ["Sr", "4b", 0.3549, 0.3702, 0.3988], ["Sr", "4b", 0.436, 0.1342, 0.1854], ["Ag", "4b", 0.1558, 0.1849, 0.3275], ["Ga", "2a", 0.6466, 0, 0.0225]], "relaxed_in": "r²SCAN", "starting_structure": "a calculated one from the Alexandria database"}, "ground_state": {"method": "r²SCAN", "program": "dft", "energy_above_hull_meV_per_atom": null, "magnetic_order": "ferrimagnetic"}, "notes_on_the_results": {"notes": ["At Sr1, Sr2, Sr3, Sr4, Sr5 and Ag, a coarser mesh of k-points may change the gradient by up to a quarter, or by 0.04 × 10²¹ V/m² where it is small.", "Where the asymmetry is near 1, Vzz's sign and axis say little.", "The remaining notes are on the crystal's structure and ground state.", "We don't give the energy above the hull, which is in doubt."]}, "run_times": {"this_property": ["r²SCAN single point with electric field gradients (11 atoms, 480 k-points, spin-polarised): 7.4 min on 16 vCPUs (Intel Xeon).", "r²SCAN single point with electric field gradients on a coarser k-mesh as a check (11 atoms, 200 k-points, spin-polarised): 3.2 min on 16 vCPUs (Intel Xeon).", "Together these used 2.8 vCPU-hours."]}}